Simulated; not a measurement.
{"formula": "Rb4U3Si4O17", "space_group": "C2/m", "property": "refractive index and optical absorption", "method": {"name": "r²SCAN+U by independent particles, moved to HSE06's gap, without excitons, local fields, phonons or spin–orbit coupling", "program": "dft", "known_error": "We have no test on magnets, and in our tests on 54 other crystals with direct gaps over 1.2 eV, it missed the refractive index measured below the gap by 3% on average."}, "notes": ["In a magnet one shift for all transitions is crude, and those within an ion's own shell, which colour many such crystals, are missing. With uranium, spin–orbit coupling could lower the edge by anything from almost nothing to about 1.2 eV, and no value from this spectrum is corrected for that. If p, d or f levels of uranium form a band edge, spin–orbit coupling mixes them, which can brighten a weak or forbidden transition, though not one that parity forbids, and can shrink the spread between polarisations. r²SCAN+U misplaces the f levels of uranium, so the transitions from or to them are unreliable.", "Spin–orbit coupling, which is left out, splits a partly filled f shell, and may change the gap and this spectrum markedly.", "The onsets share the error of HSE06's gap. We have no test on such magnets, and in our tests on four magnetic dioxides of actinides HSE06 missed the measured gap by 0.3 eV on average.", "The remaining notes are on the crystal's structure and ground state.", "The ground state's moments on uranium are the spins alone, without the orbital moments that spin–orbit coupling brings. The real moments on uranium, and their order, may be quite different, or they may vanish.", "In our tests on UO₂, CeO₂ and CeF₃, the gap in r²SCAN+U was about 1 to 3 eV too narrow (against the measured gaps in Chen and Kaltsoyannis, J. Phys. Chem. C 126, 11426, 2022; Lukens et al., Chemical Science, 2023; and Itoh et al., Journal of Luminescence, 2009).", "With spin–orbit coupling a gap in r²SCAN+U is usually too narrow, so it needn't be nearer the real one than the gap without.", "r²SCAN+U can choose the wrong magnetic order, or give one to a crystal that really has none."], "caution": "Some of these results are doubtful; see the notes after them.", "structure": {"cell": {"a": 11.516, "b": 7.557, "c": 11.747, "beta": 108.05}, "sites": [["Rb", "4i", 0.3042, 0, 0.4817], ["Rb", "4i", 0.345, 0, 0.0674], ["U", "2a", 0, 0, 0], ["U", "4i", 0.0554, 0, 0.6869], ["Si", "8j", 0.1578, 0.2951, 0.2365], ["O", "2c", 0, 0, 0.5], ["O", "4i", 0.1074, 0, 0.8667], ["O", "4i", 0.3932, 0, 0.7844], ["O", "8j", 0.0871, 0.2001, 0.3203], ["O", "8j", 0.1281, 0.2061, 0.1054], ["O", "8j", 0.197, 0.2024, 0.69]], "relaxed_in": "r²SCAN+U (U = 1 eV on uranium)", "starting_structure": "a guess, made by putting other elements into another crystal's structure, and relaxing or resizing it with learned potentials"}, "values": {"refractive_index_at_long_wavelengths": 1.73, "electronic_permittivity": 2.98, "refractive_index_at_589_nm": 1.77, "refractive_index_at_589_nm_by_polarisation": {"along b": 1.69, "perpendicular to the bc plane": 1.73, "along c": 1.89}, "birefringence_at_long_wavelengths": 0.138, "birefringence_at_589_nm": 0.205, "abbe_number": null, "onset_of_direct_absorption_at_1_per_μm_eV": 2.78, "onset_above_band_gap_eV": 0.28, "onset_of_direct_absorption_at_10_per_μm_eV": 2.82, "direct_absorption_at_589_nm_per_μm": 0, "efficiency_of_an_ideal_solar_cell_0.5_μm_thick_by_direct_absorption_percent": 4.8}, "ground_state": {"method": "r²SCAN+U", "program": "dft", "energy_above_hull_meV_per_atom": 11, "magnetic_order": "antiferromagnetic"}, "notes_on_the_results": {"notes": ["Every transition is moved up by 1.08 eV, which makes the least direct gap 2.50 eV, as in HSE06. That is also its band gap.", "The transition across r²SCAN+U's least direct gap is forbidden or nearly so: its Kane energy 2|p|²/m is under 0.01 eV. No transition at that point up to 3.0 eV higher has a mean Kane energy of 1 eV.", "Some polarisation reaches 1 per μm at 2.77 eV, but from 4.35 to 5.05 eV none does, and only at 5.22 eV do they all. The first polarisation lies at 5° from c and the last nearly perpendicular to the ab plane, 27° apart. In between, the strongest absorption falls back to 0.00 per μm, at 3.64 eV.", "Up to 10 eV, the mean ε₂, smoothed by 0.1 eV, has peaks of 1.0 at 2.9 eV, 1.6 at 6.2 eV and 2.2 at 8.8 eV.", "The mean index rises by 0.0760 from 656 to 486 nm, for an Abbe number of 10.2, which doesn't count, since the crystal absorbs at or near those wavelengths.", "Sunlight (AM1.5G) offers 6.2 mA/cm² above the band gap of 2.50 eV, of which a film 500 nm thick on a mirror, with no reflection at its front, absorbs 2.4. With only the radiative loss of a perfect absorber with that gap, a film's efficiency would be 4.8%.", "A weaker band lies below the main absorption, and the onset at 1 per μm may be either's.", "HSE06's run for the gap ends with other moments than the ground state's: the net moment per formula unit goes from 0.00 to 2.00 μB.", "The remaining notes are on the crystal's structure and ground state.", "The ground state's band edges weren't searched for again with spin–orbit coupling, so its gap with that may be too wide."]}, "run_times": {"this_property": ["HSE06 single point with band energies, 2 runs (56 atoms, 9 k-points, bands at 5 k-points, spin-polarised): 35 to 51 min each on 32 vCPUs (Intel Xeon).", "PBEsol+U single point, with its SCF unconverged (56 atoms, 6 k-points, spin-polarised): 14 min on 4 vCPUs (Intel Xeon).", "PBEsol+U single point (56 atoms, 6 k-points, spin-polarised): 6.0 min on 16 vCPUs (Intel Xeon).", "PBEsol+U single point (56 atoms, 6 k-points, spin-polarised): 85 s on 4 vCPUs (Intel Xeon).", "PBEsol+U search for the lowest filling of the orbitals (56 atoms, 6 k-points, spin-polarised, light settings): 3.8 min on 16 vCPUs (AMD EPYC).", "r²SCAN+U single point with independent-particle optics, 2 runs (56 atoms, 49 k-points, spin-polarised): 6.2 min (1 k-point for the optics, 147 empty bands) and 1.8 h (265 empty bands, k·p interpolation between the k-points) on 16 vCPUs (Intel Xeon).", "Together these used 80 vCPU-hours."]}}